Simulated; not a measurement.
{"formula": "YMg3Al8", "space_group": "P3m1", "property": "optical response and colour of a metal", "method": {"name": "r²SCAN", "program": "dft", "known_error": "In our tests on 21 metals, its reflectance near 633 nm missed the measured one by 4 percentage points in the median, but by 19 to 28 in copper, TiN and AuAl₂, and in an earlier test by 38 in VN."}, "notes": ["The spectrum is that of independent particles, without local fields or spin–orbit coupling. The free electrons' damping isn't calculated, but taken as 0.1 eV. The transitions between bands are smeared by 0.1 eV, and their lifetimes, which would smooth peaks and dips, are left out.", "A reflectance is a flat surface's at normal incidence, and the colour is that of its mirror reflection in daylight. They and ε are means over polarisations. The film is free-standing and has that mean ε, and the sunlight is AM1.5G. The sphere is far smaller than the wavelength, and a value for a range is a mean over photon energy. The dip is the lowest clear local minimum from 390 to 750 nm, and its place is only rough.", "The lowest plasmon is taken as the first energy at which ε₁ rises through zero with an ε₂ under 2, or under 5 if that zero is sharp. The strongest peak of energy loss can lie far higher. Over 8 eV ε₁ often grazes zero, so the plasmon can be many eV wide, and another zero could have counted. Its energy hasn't been tested against measurement."], "values": {"unscreened_plasma_energy_of_free_electrons_eV": 4.41, "least_unscreened_plasma_energy_over_polarisations_eV": 3.57, "polarisation_of_plasmon_and_onset": "across c", "lowest_plasmon_eV": 14.4, "interband_onset_eV": null, "reflectance_percent": {"450 nm": 75, "550 nm": 72, "633 nm": 75, "650 nm": 75}, "permittivity_at_633_nm": {"ε1": -22, "ε2": 29}, "dip_in_reflectance": {"wavelength_nm": 530, "reflectance_percent": 72}, "interband_ε2": {"0.5 eV": 199, "0.75 eV": 130, "1 eV": 73, "1.25 eV": 55, "1.5 eV": 44, "2 eV": 28, "3 eV": 15, "5 eV": 3.1}, "plasmonic_quality_−ε1/ε2_at_633_nm": 0.74, "colour_CIELAB": {"L*": 88, "a*": 2, "b*": -2, "C*": 3}, "sunlight_absorbed_by_an_opaque_piece_percent": 23, "daylight_through_a_10_nm_film_percent": 13, "width_of_hyperbolic_range_eV": 0.0, "absorption_of_a_small_sphere_in_water_um2_per_um3": {"400 to 700 nm": 7.9, "700 to 1350 nm": 2.3}, "mean_interband_ε2_from_800_to_2500_nm": 91}, "structure": {"cell": {"a": 5.482, "c": 8.667}, "sites": [["Y", "1a", 0, 0, 0], ["Mg", "1a", 0, 0, 0.377], ["Mg", "1b", "1/3", "2/3", 0.5005], ["Mg", "1b", "1/3", "2/3", 0.8662], ["Al", "1c", "2/3", "1/3", 0.4408], ["Al", "1c", "2/3", "1/3", 0.9359], ["Al", "3d", 0.496, 0.504, 0.187], ["Al", "3d", 0.8378, 0.1622, 0.6849]], "relaxed_in": "r²SCAN", "starting_structure": "a calculated one from the Alexandria database"}, "ground_state": {"method": "r²SCAN", "program": "dft", "energy_above_hull_meV_per_atom": 5, "magnetic_order": "none"}, "notes_on_the_results": {"notes": ["The free electrons' plasma energy is 4.41 eV (4.8 across c and 3.6 along c). The plasmon is given for light polarised across c, where the crystal conducts best. With the transitions between bands, the lowest plasmon lies at 14.40 eV, where that polarisation's ε₁ rises through zero and ε₂, with the free electrons' part, is 0.07.", "For light polarised across c, the ε₂ of the transitions between bands is already over 1 at 0.3 eV, the lowest energy that is looked at, so no onset is given. A clear window, in which it stays under 1 just above the plasmon, is looked for only where the plasmon lies under 5 eV.", "The absorption of a small sphere of it in water has no strong, clear peak between 0.5 and 5 eV, but rises to 73 μm² per μm³ by 5 eV. The sphere's plasmon needs ε₁ near −3.5 and a small ε₂.", "From 0.3 eV, the lowest energy that is looked at, to 0.66 eV, ε₁ is negative for one polarisation and positive for another. But to count as hyperbolic it has to be larger in size than ε₂ in both, and no such range is 0.05 eV wide. Within that stretch it comes nearest at 0.35 eV, where ε is −61 + 337i across c and 45 + 238i along c."]}, "run_times": {"this_property": ["r²SCAN single point with independent-particle optics (12 atoms, 320 k-points, 71 empty bands): 27 min on 4 vCPUs (AMD EPYC)."]}}